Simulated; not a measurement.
{"formula": "ZrRuZn2", "space_group": "Pmmn", "property": "electric field gradients and quadrupole couplings", "method": {"name": "r²SCAN", "program": "dft", "known_error": "In our tests on 74 crystals, 83 quadrupole couplings of various elements lay typically 10% from the measured ones, and within 25% four times in five, though small ones can be far off."}, "notes": ["The gradients are for atoms at rest. Vzz is the tensor's principal value of largest size. A coupling is the size of eQVzz/h, for the isotope's tabulated quadrupole moment Q (Stone, IAEA, INDC(NDS)-0833, 2021)."], "caution": "Some of these results are doubtful; see the notes after them.", "structure": {"origin_choice": 2, "cell": {"a": 4.576, "b": 5.487, "c": 4.96}, "sites": [["Zr", "2a", 0.25, 0.25, 0.1325], ["Ru", "2b", 0.25, 0.75, 0.1755], ["Zn", "4e", 0.25, 0.505, 0.6466]], "relaxed_in": "r²SCAN", "starting_structure": "a calculated one from the Alexandria database"}, "values": {"sites": {"Zr": {"Vzz_1e21_V_per_m2": 5.7, "asymmetry": 0.17, "isotope": "91Zr", "quadrupole_coupling_size_MHz": 24.2, "highest_NQR_line_MHz": 7.23}, "Ru": {"Vzz_1e21_V_per_m2": 5.83, "asymmetry": 0.03, "isotope": "101Ru", "quadrupole_coupling_size_MHz": 64.8, "highest_NQR_line_MHz": 19.4}, "Zn": {"Vzz_1e21_V_per_m2": -2.87, "asymmetry": 0.76, "Vzz_axis": "along its bonds to Ru and Zr", "isotope": "67Zn", "quadrupole_coupling_size_MHz": 8.47, "highest_NQR_line_MHz": 2.33}}}, "ground_state": {"method": "r²SCAN", "program": "dft", "energy_above_hull_meV_per_atom": 121, "magnetic_order": "none"}, "notes_on_the_results": {"notes": ["At Zr and Ru, a coarser mesh of k-points may change the gradient by up to a quarter, or by 0.04 × 10²¹ V/m² where it is small."]}, "run_times": {"this_property": ["r²SCAN single point with electric field gradients, 2 runs (8 atoms): 18 s (3,120 k-points) and 18 s (1,440 k-points) on 16 vCPUs."]}}